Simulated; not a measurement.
{"formula": "Cd", "space_group": "P6_3/mmc", "property": "relaxed structure and ground state", "method": {"name": "r²SCAN", "program": "VASP 6.6.1", "in_general": "The crystal is relaxed with density functional theory in VASP, a plane-wave PAW code, using r²SCAN, a meta-GGA functional, with spin. DFT starts from a learned potential's guess (PET-MAD or PET-OMat) where that lies near the starting structure, and from the starting structure too where the guess goes far. A few collinear magnetic orders are tried wherever a moment survives, and the relaxation keeps the starting symmetry unless such an order lowers it. All this is at 0 K, for perfectly ordered crystals, without zero-point energy, spin–orbit coupling, a Hubbard U or long-range dispersion forces. VASP gives the energies, forces and stresses, and our own optimiser moves the atoms and the cell, with the stress corrected for the finite cutoff."}, "structure": {"cell": {"a": 2.963, "c": 5.778}, "sites": [["Cd", "2c", "1/3", "2/3", 0.25]], "relaxed_in": "r²SCAN", "starting_structure": "a measured one from the Crystallography Open Database", "before_relaxation": {"space_group": "P6_3/mmc", "cell": {"a": 2.979, "c": 5.618}, "sites": [["Cd", "2c", "1/3", "2/3", 0.25]]}}, "values": {"volume_Å3_per_atom": 21.96, "density_g_per_cm3": 8.5, "formation_energy_eV_per_atom": -0.008, "cohesive_energy_eV_per_atom": 1.08, "band_gap_eV": 0.0, "magnetic_order": "none"}, "measured": ["Measured at an unlisted temperature: a = 2.979 Å and c = 5.618 Å (Wyckoff, Crystal Structures, volume 1, 1963; COD 9008490). The relaxed volume is 1.8% larger."], "notes_on_the_results": {"notes": ["Relaxed Cd: space group P6_3/mmc, 2 atoms in the primitive cell, 21.96 Å³ per atom, 8.50 g/cm³", "Neighbours: Cd has 12 Cd (6 at 2.96 and 6 at 3.36 Å) [anticuboctahedron].", "Formation energy: −0.008 eV per atom, from hcp Cd (space group P6_3/mmc).", "Magnetism: no moments. No lower state came from starting with parallel spins.", "Band gap (r²SCAN): none, so it is a metal. The density of states at the Fermi level, averaged over about 0.1 eV, is 0.22 per eV per atom."]}, "run_times": {"this_calculation": ["VASP, r²SCAN single point, 3 runs (2 atoms, light settings): from 16 s (1,183 k-points) to 41 s (1,183 k-points, spin-polarised) on 4 vCPUs, summing to 79 s.", "The learned potential PET-OMat, finite-difference Hessian to precondition DFT's relaxation, 2 runs (2 atoms): 7 to 10 s each on 4 vCPUs (Intel Xeon).", "VASP, r²SCAN relaxation (2 atoms, 1,372 k-points, 9 steps): 4.8 min on 4 vCPUs (AMD EPYC).", "VASP, r²SCAN relaxation (2 atoms, 2,916 k-points, 5 steps): 95 s on 16 vCPUs (AMD EPYC).", "VASP, r²SCAN single point with band energies (2 atoms, 1,183 k-points, bands at 196 k-points): 36 s on 4 vCPUs (AMD EPYC).", "Together these used 53 vCPU-minutes."]}}